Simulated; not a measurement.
{"material": "amorphous Si₉₁P₉ oxide", "family": "silicate glasses and oxynitrides", "design": {"base": "Si", "second": "P", "second_percent": 9, "third": null, "third_percent": 0, "fourth": null, "fourth_percent": 0, "nitrogen": 0}, "nominal_atomic_percent": {"O": 67.16, "P": 2.96, "Si": 29.89}, "method": "The learned potential PET-MAD-S 1.6 cooled 6 melts of about 99 atoms (starting temperature 4300 to 4500 K) at 95 to 99 K/ps, with its pressure corrected to DFT's, to 45% of their starting temperature, and then to 300 K in a few ps. r²SCAN+rVV10 then relaxed each glass's atoms and volume at 0 K. Springs kept the hot anions from pairing. So fast a quench leaves more disorder than a real glass has, and the composition may really crystallise or unmix. VASP then calculated the cells in r²SCAN+rVV10 at one k-point, without spin. A cell counts as relaxed if no force is over 0.15 eV/Å. A learned potential proposes how the ions follow a strain or a field, and directions in which it slides are pinned. That can leave one cell's modulus a fifth too high. The moduli are Voigt's averages, an upper bound. Neighbours are counted within 1.32 times the cation's usual distance to its three nearest anions, and their means are over the cations. The mean bond length averages each kind of bond's median. The formation energy is from the elements' crystals and molecules, whose runs had their own cutoff and k-meshes, with no correction. The electrons' responses are plain r²SCAN's. The spectrum is of independent electrons on a finer mesh, with the empty bands raised by HSE06's shift. Tauc's line is fitted where α is 30,000 to 200,000 per cm, and no gap is given where it ends well below the cells' lowest transitions. The index is at 633 nm, from ε∞ in a finite field, with that spectrum's dispersion.", "check_against_measurements": {"summary": "Against measurements on dense films and bulk glasses of oxides and oxynitrides, this method's mean error, and its root-mean-square error in a change, were: density 1% low and 5% (45 cases); Young's modulus 18% low and 21% (29 cases); index 1% high and 3% (34 cases); dielectric constant κ 3% low and 37% (76 cases); Tauc gap 13% low and 23% (31 cases, and 1 with no value). Over amorphous materials of all sorts, they were 1% high and 2% for 50 bond lengths, and 1% high and 13% for 53 coordination numbers. No formation energy or thermal conductivity was compared.", "properties": {"density": {"bar": "met", "least_change_taken_as_resolved": "12%"}, "Young's modulus": {"bar": "missed, with an error in a change of 21% (23% among films), against a bar of 11% and 64% for predicting no change", "least_change_taken_as_resolved": "26%"}, "refractive index": {"bar": "missed, with an error in a change of 4.1% among films, against a bar of 3.5% and 19% for predicting no change", "least_change_taken_as_resolved": "7%"}, "dielectric constant κ": {"bar": "missed, with an error in a change of 37% (45% among films), against a bar of 15% and 90% for predicting no change", "least_change_taken_as_resolved": "57%"}, "Tauc gap": {"bar": "missed, with an error in a change of 23%, against a bar of 9% and 39% for predicting no change", "least_change_taken_as_resolved": "26%"}, "mean bond length": {"bar": "missed, with an error in a change of 2.7% among films, against a bar of 2% and 22% for predicting no change", "least_change_taken_as_resolved": "4%"}, "mean coordination number": {"bar": "missed, with an error in a change of 13% (15% among films), against a bar of 10% and 69% for predicting no change", "least_change_taken_as_resolved": "17%"}}}, "density_g_per_cm3": {"mean": 2.259, "standard_error": 0.041, "cells": 6}, "youngs_modulus_gpa": {"mean": 66.162, "standard_error": 3.071, "cells": 6}, "refractive_index": {"mean": 1.476, "standard_error": 0.01, "cells": 4}, "static_dielectric_constant": {"mean": 3.861, "standard_error": 0.103, "cells": 4}, "tauc_gap_ev": {"mean": 7.764, "standard_error": 0.412, "cells": 4}, "mean_coordination": {"mean": 4.005, "standard_error": 0.009, "cells": 6}, "mean_bond_length_angstrom": {"mean": 1.614, "standard_error": 0.001, "cells": 6}, "formation_energy_ev_per_atom": {"mean": -2.891, "standard_error": 0.015, "cells": 6}, "reuss_lower_bound_on_youngs_modulus_gpa": 58.695, "neighbours": {"O": {"P": {"number": 0.178, "median_distance_angstrom": 1.562}, "Si": {"number": 1.779, "median_distance_angstrom": 1.619}}, "P": {"O": {"number": 3.944, "median_distance_angstrom": 1.562}}, "Si": {"O": {"number": 4.011, "median_distance_angstrom": 1.619}}}, "spectrum": {"note": "Near and below the gap it includes the defect states that so fast a quench leaves.", "photon_energy_ev": [6.8, 7.3, 7.8, 8.3, 8.8, 9.3, 9.8, 10.3, 10.8], "epsilon_2": [0.006, 0.015, 0.043, 0.105, 0.184, 0.348, 0.607, 0.94, 1.335]}, "notes_on_the_results": {"remarks": ["HSE06's highest filled and lowest empty levels at Γ, which may be a defect's, lie 6.52, 6.08, 6.62, 6.58 eV apart in the cells. It puts the six levels on each side of the gap 1.16 eV further apart, on average, than r²SCAN does.", "Tauc's line is fitted to the cells' mean r²SCAN spectrum of independent electrons, raised by that much, where α is 30,000 to 200,000 cm⁻¹. α first reaches 10,000 cm⁻¹ at 7.60 eV and 100,000 cm⁻¹ at 9.40 eV.", "The cells' own indices are 1.473, 1.462, 1.463, 1.505, and those cells' mean density is 2.295 g/cm³."]}, "run_times": ["melt and quench on the learned potential PET-MAD-S 1.6 (with VASP's single points, to correct its pressure), 6 runs (97 to 101 atoms): 4,588 to 13,615 s each on 4 vCPUs (AMD EPYC, Intel Xeon).", "r²SCAN+rVV10 relaxation in VASP, 6 runs (97 to 101 atoms): 236 to 469 s each on 16 vCPUs (AMD EPYC, Intel Xeon).", "r²SCAN response to a field in VASP, 4 runs (97 to 101 atoms): 1,219 to 1,829 s each on 16 vCPUs (AMD EPYC).", "r²SCAN+rVV10 force constants in VASP, 4 runs (97 to 101 atoms): 578 to 838 s each on 16 vCPUs (AMD EPYC).", "r²SCAN+rVV10 elastic constants in VASP, 6 runs (97 to 101 atoms): 649 to 1,323 s each on 16 vCPUs (AMD EPYC, Intel Xeon).", "HSE06 levels in VASP, 4 runs (97 to 101 atoms): 145 to 168 s each on 16 vCPUs (AMD EPYC).", "r²SCAN optical spectrum in VASP, 4 runs (97 to 101 atoms): 419 to 780 s each on 16 vCPUs (AMD EPYC, Intel Xeon).", "r²SCAN response to a field in VASP (again, by damped steps, as the Born charges had missed their sum rule), 2 runs (97 to 101 atoms): 2,145 to 2,350 s each on 16 vCPUs (AMD EPYC)."]}